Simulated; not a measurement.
{"series": "XPS lines: the dangling bonds of one stack, in a stack of Al₂O₃ on Si(001)", "what_changes": "its site. The atom with the hole differs too, as each member says", "about": "These values are gathered from the members' own records, and the series may have further members that aren't given here. A pair of members is compared in the methods that have both. The methods disagree on it if two put it in opposite orders, each by more than any stated margin, and it's otherwise too close to tell if one is within that margin. Signs are counted likewise. A percentage is null where the mean size is within the margin. Agreement between methods doesn't show that they're right.", "quantities": [{"quantity": "the change that the defect makes in an atom's O 1s binding energy, in eV, with the defect in charge −1", "methods_and_checks": ["XPS binding energies by ΔSCF in VASP 6.6.1, with plane waves to 420 eV and PAW potentials, in the screened hybrid HSE06, the meta-GGA r²SCAN and the GGA PBEsol, each self-consistent. A binding energy is the total energy with one core electron taken from one atom, less the ground state's, with the atoms held. The valence electrons relax about the hole. The hole is spherical and has no spin, and the other core electrons are frozen, so there are no multiplets, spin–orbit splittings, satellites or widths. The structures were relaxed beforehand in our DFT code's HSE06. The runs have the one k-point (¼, ¼, ¼). The electron leaves the cell, and the hole's periodic images are removed by this study's own solution of Komsa and Pasquarello's model, with the layers' calculated optical permittivities. That leaves a lone hole at its nearest interface, with the thick layer on each side going on for ever, and with any layer of under 8.5 Å between them as it is. No layer has free carriers. The defect has the lowest form that a search found near its site, from starts that were built by rule or proposed by learned potentials. It's named as it was built, and its bonds show what it became. Only a few of the added and near atoms have a hole. Most near ones were picked for a bond to an added atom or for the largest change of their potential in our DFT code, so they aren't typical. Each charge has the spin that a search for lower electronic states found in our DFT code, and keeps it with the hole. Of the charges that stayed at the defect, those given are up to three that HSE06 has lowest as the Fermi level crosses the gap of Si, with the one at its top, and the neutral one of a bare O vacancy. None under −4 was tried, and those over +4 only for some impurities and added protons. The defect's own images are removed by that model too, with static permittivities, and its cell is lined up with the clean stack at the far atoms. Each binding energy is calculated as a difference from the same line in a gas, and put on an absolute scale by the measured O 1s at 539.9 eV in H₂O (as given in Huang, J. Chem. Theory Comput., 20, 7990, 2024). A shift uses no measured value. The valence edge of Si is its bulk's, at the layer's middle in the clean stack, in each functional's own bands, and a crystal's includes spin–orbit coupling. Its distance from this cell's last filled level is our DFT code's, with r²SCAN's for PBEsol. A measurement from the Fermi level is higher by that level's height over the edge. Against measurements, this study's HSE06 values (r²SCAN's at metals) were off on average by 0.32 eV (28.4%) in 55 shifts of atoms at interfaces or defects (with the right sign in 50 of the 51 of 0.3 eV or more), 0.33 eV (12.1%) in 16 shifts between layers (with the right sign in 16 of the 16 of 0.3 eV or more) and 0.42 eV (42% of a typical shift of 1 eV) in 38 lines counted from another element's or from a metal's Fermi level. Our marks are 25% with nine right signs in ten for each of the first two groups, and 0.5 eV for the third. By those, the first misses. Without GeO₂'s values, whose miss led us to change Ge's PAW file, the first group was 0.29 eV (26.6%) off, and the first misses. 49 more measured values have no calculated one. A measured peak's assignment to a bonding is itself often inferred, and some were measured on another shell, as Ga's and Ge's 3d. Of the shifts in the first two groups, O's 12 were 0.50 eV (32.1%) off. As a test of the frozen core, HSE06's shifts between gas molecules were set against all-electron ΔSCF in PySCF: O 1s was, on average over 15 shifts, 0.02 eV (1%) off. Each value is one atom's, in one small model, and atoms of one bonding differ by a few tenths of an eV in a glass. The core is frozen but for the hole."], "members": [{"member": "a dangling bond on Si, backed by three Si (built at H126), 0.2 Å into the Si from interface 2: O123, 3.3 Å from the defect's centre, with bonds to one Al and one Si", "HSE06": -0.54, "r²SCAN": -0.52, "PBEsol": -0.45}, {"member": "a dangling bond on Si, backed by two Si and one O (built at H114), 0.6 Å into the Si from interface 1: O233, 3.3 Å from the defect's centre, with bonds to three Al", "HSE06": -0.46, "r²SCAN": -0.43, "PBEsol": -0.41}], "agreement": {"margin": 0.1, "all methods": {"on_each_member's_sign": {"agree": 2, "disagree": 0}, "on_each_pair's_order": {"agree": 0, "disagree": 0, "too_close_to_tell": 1}}, "r²SCAN against HSE06": {"on_each_member's_sign": {"agree": 2, "disagree": 0}, "on_each_pair's_order": {"agree": 0, "disagree": 0, "too_close_to_tell": 1}, "mean_difference": 0.025, "mean_absolute_difference_as_percent_of_the_mean_size": 5.0, "mean_absolute_difference_in_changes_between_members_as_percent_of_their_mean_size": null}, "PBEsol against HSE06": {"on_each_member's_sign": {"agree": 2, "disagree": 0}, "on_each_pair's_order": {"agree": 0, "disagree": 0, "too_close_to_tell": 1}, "mean_difference": 0.07, "mean_absolute_difference_as_percent_of_the_mean_size": 14.0, "mean_absolute_difference_in_changes_between_members_as_percent_of_their_mean_size": null}}}, {"quantity": "the change that the defect makes in an atom's Si 2p binding energy, in eV, with the defect in charge −1", "methods_and_checks": ["XPS binding energies by ΔSCF in VASP 6.6.1, with plane waves to 420 eV and PAW potentials, in the screened hybrid HSE06, the meta-GGA r²SCAN and the GGA PBEsol, each self-consistent. A binding energy is the total energy with one core electron taken from one atom, less the ground state's, with the atoms held. The valence electrons relax about the hole. The hole is spherical and has no spin, and the other core electrons are frozen, so there are no multiplets, spin–orbit splittings, satellites or widths. The structures were relaxed beforehand in our DFT code's HSE06. The runs have the one k-point (¼, ¼, ¼). The electron leaves the cell, and the hole's periodic images are removed by this study's own solution of Komsa and Pasquarello's model, with the layers' calculated optical permittivities. That leaves a lone hole at its nearest interface, with the thick layer on each side going on for ever, and with any layer of under 8.5 Å between them as it is. No layer has free carriers. The defect has the lowest form that a search found near its site, from starts that were built by rule or proposed by learned potentials. It's named as it was built, and its bonds show what it became. Only a few of the added and near atoms have a hole. Most near ones were picked for a bond to an added atom or for the largest change of their potential in our DFT code, so they aren't typical. Each charge has the spin that a search for lower electronic states found in our DFT code, and keeps it with the hole. Of the charges that stayed at the defect, those given are up to three that HSE06 has lowest as the Fermi level crosses the gap of Si, with the one at its top, and the neutral one of a bare O vacancy. None under −4 was tried, and those over +4 only for some impurities and added protons. The defect's own images are removed by that model too, with static permittivities, and its cell is lined up with the clean stack at the far atoms. Each binding energy is calculated as a difference from the same line in a gas, and put on an absolute scale by the measured Si 2p at 107.3 eV in SiH₄ (as given in Ozaki, arXiv:1607.05544, 2016). A shift uses no measured value. The valence edge of Si is its bulk's, at the layer's middle in the clean stack, in each functional's own bands, and a crystal's includes spin–orbit coupling. Its distance from this cell's last filled level is our DFT code's, with r²SCAN's for PBEsol. A measurement from the Fermi level is higher by that level's height over the edge. Against measurements, this study's HSE06 values (r²SCAN's at metals) were off on average by 0.32 eV (28.4%) in 55 shifts of atoms at interfaces or defects (with the right sign in 50 of the 51 of 0.3 eV or more), 0.33 eV (12.1%) in 16 shifts between layers (with the right sign in 16 of the 16 of 0.3 eV or more) and 0.42 eV (42% of a typical shift of 1 eV) in 38 lines counted from another element's or from a metal's Fermi level. Our marks are 25% with nine right signs in ten for each of the first two groups, and 0.5 eV for the third. By those, the first misses. Without GeO₂'s values, whose miss led us to change Ge's PAW file, the first group was 0.29 eV (26.6%) off, and the first misses. 49 more measured values have no calculated one. A measured peak's assignment to a bonding is itself often inferred, and some were measured on another shell, as Ga's and Ge's 3d. Of the shifts in the first two groups, Si's 36 were 0.20 eV (10.8%) off. As a test of the frozen core, HSE06's shifts between gas molecules were set against all-electron ΔSCF in PySCF: Si 2p was, on average over 5 shifts, 0.26 eV (12%) too large. Each value is one atom's, in one small model, and atoms of one bonding differ by a few tenths of an eV in a glass. The core is frozen but for the hole."], "members": [{"member": "a dangling bond on Si, backed by three Si (built at H126), 0.2 Å into the Si from interface 2: Si8, 0.0 Å from the defect's centre, with bonds to three Si", "HSE06": -1.44, "r²SCAN": -1.41, "PBEsol": -1.2}, {"member": "a dangling bond on Si, backed by two Si and one O (built at H114), 0.6 Å into the Si from interface 1: Si103, 0.0 Å from the defect's centre, with bonds to two Si and one O", "HSE06": -1.06, "r²SCAN": -1.08, "PBEsol": -0.91}], "agreement": {"margin": 0.1, "all methods": {"on_each_member's_sign": {"agree": 2, "disagree": 0}, "on_each_pair's_order": {"agree": 1, "disagree": 0}}, "r²SCAN against HSE06": {"on_each_member's_sign": {"agree": 2, "disagree": 0}, "on_each_pair's_order": {"agree": 1, "disagree": 0}, "mean_difference": 0.005, "mean_absolute_difference_as_percent_of_the_mean_size": 2.0, "mean_absolute_difference_in_changes_between_members_as_percent_of_their_mean_size": 13.2}, "PBEsol against HSE06": {"on_each_member's_sign": {"agree": 2, "disagree": 0}, "on_each_pair's_order": {"agree": 1, "disagree": 0}, "mean_difference": 0.195, "mean_absolute_difference_as_percent_of_the_mean_size": 15.6, "mean_absolute_difference_in_changes_between_members_as_percent_of_their_mean_size": 23.7}}}, {"quantity": "the change that the defect makes in an atom's O 1s binding energy, in eV, with the defect in charge 0", "methods_and_checks": ["XPS binding energies by ΔSCF in VASP 6.6.1, with plane waves to 420 eV and PAW potentials, in the screened hybrid HSE06, the meta-GGA r²SCAN and the GGA PBEsol, each self-consistent. A binding energy is the total energy with one core electron taken from one atom, less the ground state's, with the atoms held. The valence electrons relax about the hole. The hole is spherical and has no spin, and the other core electrons are frozen, so there are no multiplets, spin–orbit splittings, satellites or widths. The structures were relaxed beforehand in our DFT code's HSE06. The runs have the one k-point (¼, ¼, ¼). The electron leaves the cell, and the hole's periodic images are removed by this study's own solution of Komsa and Pasquarello's model, with the layers' calculated optical permittivities. That leaves a lone hole at its nearest interface, with the thick layer on each side going on for ever, and with any layer of under 8.5 Å between them as it is. No layer has free carriers. The defect has the lowest form that a search found near its site, from starts that were built by rule or proposed by learned potentials. It's named as it was built, and its bonds show what it became. Only a few of the added and near atoms have a hole. Most near ones were picked for a bond to an added atom or for the largest change of their potential in our DFT code, so they aren't typical. Each charge has the spin that a search for lower electronic states found in our DFT code, and keeps it with the hole. Of the charges that stayed at the defect, those given are up to three that HSE06 has lowest as the Fermi level crosses the gap of Si, with the one at its top, and the neutral one of a bare O vacancy. None under −4 was tried, and those over +4 only for some impurities and added protons. The defect's own images are removed by that model too, with static permittivities, and its cell is lined up with the clean stack at the far atoms. Each binding energy is calculated as a difference from the same line in a gas, and put on an absolute scale by the measured O 1s at 539.9 eV in H₂O (as given in Huang, J. Chem. Theory Comput., 20, 7990, 2024). A shift uses no measured value. The valence edge of Si is its bulk's, at the layer's middle in the clean stack, in each functional's own bands, and a crystal's includes spin–orbit coupling. Its distance from this cell's last filled level is our DFT code's, with r²SCAN's for PBEsol. A measurement from the Fermi level is higher by that level's height over the edge. Against measurements, this study's HSE06 values (r²SCAN's at metals) were off on average by 0.32 eV (28.4%) in 55 shifts of atoms at interfaces or defects (with the right sign in 50 of the 51 of 0.3 eV or more), 0.33 eV (12.1%) in 16 shifts between layers (with the right sign in 16 of the 16 of 0.3 eV or more) and 0.42 eV (42% of a typical shift of 1 eV) in 38 lines counted from another element's or from a metal's Fermi level. Our marks are 25% with nine right signs in ten for each of the first two groups, and 0.5 eV for the third. By those, the first misses. Without GeO₂'s values, whose miss led us to change Ge's PAW file, the first group was 0.29 eV (26.6%) off, and the first misses. 49 more measured values have no calculated one. A measured peak's assignment to a bonding is itself often inferred, and some were measured on another shell, as Ga's and Ge's 3d. Of the shifts in the first two groups, O's 12 were 0.50 eV (32.1%) off. As a test of the frozen core, HSE06's shifts between gas molecules were set against all-electron ΔSCF in PySCF: O 1s was, on average over 15 shifts, 0.02 eV (1%) off. Each value is one atom's, in one small model, and atoms of one bonding differ by a few tenths of an eV in a glass. The core is frozen but for the hole."], "members": [{"member": "a dangling bond on Si, backed by three Si (built at H126), 0.6 Å into the Si from interface 2: O123, 3.3 Å from the defect's centre, with bonds to one Al and one Si", "HSE06": -0.01, "r²SCAN": -0.03, "PBEsol": -0.04}, {"member": "a dangling bond on Si, backed by two Si and one O (built at H114), 0.6 Å into the Si from interface 1: O233, 3.2 Å from the defect's centre, with bonds to two Al", "HSE06": -0.08, "r²SCAN": -0.08, "PBEsol": -0.11}], "agreement": {"margin": 0.1, "all methods": {"on_each_member's_sign": {"agree": 0, "disagree": 0, "too_close_to_tell": 2}, "on_each_pair's_order": {"agree": 0, "disagree": 0, "too_close_to_tell": 1}}, "r²SCAN against HSE06": {"on_each_member's_sign": {"agree": 0, "disagree": 0, "too_close_to_tell": 2}, "on_each_pair's_order": {"agree": 0, "disagree": 0, "too_close_to_tell": 1}, "mean_difference": -0.01, "mean_absolute_difference_as_percent_of_the_mean_size": null, "mean_absolute_difference_in_changes_between_members_as_percent_of_their_mean_size": null}, "PBEsol against HSE06": {"on_each_member's_sign": {"agree": 0, "disagree": 0, "too_close_to_tell": 2}, "on_each_pair's_order": {"agree": 0, "disagree": 0, "too_close_to_tell": 1}, "mean_difference": -0.03, "mean_absolute_difference_as_percent_of_the_mean_size": null, "mean_absolute_difference_in_changes_between_members_as_percent_of_their_mean_size": null}}}, {"quantity": "the change that the defect makes in an atom's O 1s binding energy, in eV, with the defect in charge +1", "methods_and_checks": ["XPS binding energies by ΔSCF in VASP 6.6.1, with plane waves to 420 eV and PAW potentials, in the screened hybrid HSE06, the meta-GGA r²SCAN and the GGA PBEsol, each self-consistent. A binding energy is the total energy with one core electron taken from one atom, less the ground state's, with the atoms held. The valence electrons relax about the hole. The hole is spherical and has no spin, and the other core electrons are frozen, so there are no multiplets, spin–orbit splittings, satellites or widths. The structures were relaxed beforehand in our DFT code's HSE06. The runs have the one k-point (¼, ¼, ¼). The electron leaves the cell, and the hole's periodic images are removed by this study's own solution of Komsa and Pasquarello's model, with the layers' calculated optical permittivities. That leaves a lone hole at its nearest interface, with the thick layer on each side going on for ever, and with any layer of under 8.5 Å between them as it is. No layer has free carriers. The defect has the lowest form that a search found near its site, from starts that were built by rule or proposed by learned potentials. It's named as it was built, and its bonds show what it became. Only a few of the added and near atoms have a hole. Most near ones were picked for a bond to an added atom or for the largest change of their potential in our DFT code, so they aren't typical. Each charge has the spin that a search for lower electronic states found in our DFT code, and keeps it with the hole. Of the charges that stayed at the defect, those given are up to three that HSE06 has lowest as the Fermi level crosses the gap of Si, with the one at its top, and the neutral one of a bare O vacancy. None under −4 was tried, and those over +4 only for some impurities and added protons. The defect's own images are removed by that model too, with static permittivities, and its cell is lined up with the clean stack at the far atoms. Each binding energy is calculated as a difference from the same line in a gas, and put on an absolute scale by the measured O 1s at 539.9 eV in H₂O (as given in Huang, J. Chem. Theory Comput., 20, 7990, 2024). A shift uses no measured value. The valence edge of Si is its bulk's, at the layer's middle in the clean stack, in each functional's own bands, and a crystal's includes spin–orbit coupling. Its distance from this cell's last filled level is our DFT code's, with r²SCAN's for PBEsol. A measurement from the Fermi level is higher by that level's height over the edge. Against measurements, this study's HSE06 values (r²SCAN's at metals) were off on average by 0.32 eV (28.4%) in 55 shifts of atoms at interfaces or defects (with the right sign in 50 of the 51 of 0.3 eV or more), 0.33 eV (12.1%) in 16 shifts between layers (with the right sign in 16 of the 16 of 0.3 eV or more) and 0.42 eV (42% of a typical shift of 1 eV) in 38 lines counted from another element's or from a metal's Fermi level. Our marks are 25% with nine right signs in ten for each of the first two groups, and 0.5 eV for the third. By those, the first misses. Without GeO₂'s values, whose miss led us to change Ge's PAW file, the first group was 0.29 eV (26.6%) off, and the first misses. 49 more measured values have no calculated one. A measured peak's assignment to a bonding is itself often inferred, and some were measured on another shell, as Ga's and Ge's 3d. Of the shifts in the first two groups, O's 12 were 0.50 eV (32.1%) off. As a test of the frozen core, HSE06's shifts between gas molecules were set against all-electron ΔSCF in PySCF: O 1s was, on average over 15 shifts, 0.02 eV (1%) off. Each value is one atom's, in one small model, and atoms of one bonding differ by a few tenths of an eV in a glass. The core is frozen but for the hole."], "members": [{"member": "a dangling bond on Si, backed by three Si (built at H126), 1.0 Å into the Si from interface 2: O123, 3.3 Å from the defect's centre, with bonds to one Al and one Si", "HSE06": 0.43}, {"member": "a dangling bond on Si, backed by two Si and one O (built at H114), 0.1 Å into the Si from interface 1: O233, 1.8 Å from the defect's centre, with bonds to two Al and one Si", "HSE06": 2.34, "r²SCAN": 2.28, "PBEsol": 2.07}]}]}